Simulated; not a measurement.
{"formula": "YAuZn4", "space_group": "Cmcm", "property": "orbital make-up of the electronic states", "method": {"name": "r²SCAN, with Löwdin's projections of the states", "program": "our DFT code", "known_error": "In our tests on 61 crystals, our DFT code and VASP agreed within 0.05 eV on a centre and 1 point on a share nine times in ten, but another choice of orbitals often changes a share by 10 to 60% of itself, and typically moves a centre by 0.1 eV, or by 0.3 for an early metal's d and 0.7 for a metal's p."}, "notes": ["Our DFT code projects the states on free atoms' orbitals, made orthogonal by Löwdin's method, and our own script averages over energy, so counts and shares are approximate.", "A shell's centre is the mean energy of the middle 80% of its filled states, over all its element's atoms, and its marks are the means around their 10% and 90% points. Its count includes its share of the bonds, so a formally empty shell has one too.", "In our tests against measurement (in arXiv:1505.05245 and arXiv:2007.11150), r²SCAN put the d states of Zn and Cd 1.6 to 3.2 eV too high.", "Energies are from the Fermi level, and states are counted down to −12 eV, or −17 for Y 4d and Zn 3d. A shell may have gaps between its marks, so its centre is a mean and needn't be a level. Weight in a distant band can pull a mark far out, and the centre too.", "Densities of states are of both spins, and are converged to about 5%, except beside narrow peaks and in dips. Those at the Fermi level are averaged over about 0.1 eV, so beside a steep edge they take in its tail.", "The d shell of Y is wide enough to take in part of the neighbours' states, so its weight in the filled states and at the Fermi level can be too high.", "These states are calculated without spin–orbit coupling, which would split Au 5d."], "caution": "Some of these results are doubtful; see the notes after them.", "values": {"filled_shells": {"Y 4d": {"electrons_per_atom": 2.8, "centre_eV": -2.09, "lower_mark_eV": -6.3, "upper_mark_eV": -0.2}, "Au 5d": {"electrons_per_atom": 9.7, "centre_eV": -5.17, "lower_mark_eV": -7.0, "upper_mark_eV": -4.0}, "Zn 3d": {"electrons_per_atom": 10.0, "centre_eV": -7.4, "lower_mark_eV": -7.9, "upper_mark_eV": -6.8}}, "states_at_the_fermi_level_per_eV_per_atom": 0.49, "mean_states_per_eV_per_atom_in_ranges_from_the_fermi_level": {"−1.5 to 0 eV": 0.42, "−0.3 to 0 eV": 0.5, "0 to 0.3 eV": 0.42, "0 to 1.5 eV": 0.33}, "shares_at_the_fermi_level_percent": {"Y 4d": 41, "Au 5d": 2, "Zn 3d": 1, "the rest": 55}, "states_at_the_fermi_level_per_eV_per_atom_of_its_element": {"Y 4d": 1.21, "Au 5d": 0.068, "Zn 3d": 0.009}}, "structure": {"cell": {"a": 4.071, "b": 15.835, "c": 6.628}, "sites": [["Y", "4c", 0, 0.381, 0.25], ["Au", "4c", 0, 0.7361, 0.25], ["Zn", "4a", 0, 0, 0], ["Zn", "4c", 0, 0.5699, 0.25], ["Zn", "8f", 0, 0.1639, 0.0596]], "relaxed_in": "r²SCAN", "starting_structure": "a calculated one from the Alexandria database"}, "ground_state": {"method": "r²SCAN", "program": "our DFT code", "energy_above_hull_meV_per_atom": 92, "magnetic_order": "none"}, "notes_on_the_results": {"notes": ["Within 1.5 eV of the Fermi level the density of states, per eV and atom and averaged over about 0.1 eV, is highest (0.52) at −0.10 eV. Within 1.5 eV of the Fermi level it is lowest (0.27) at +0.90 eV.", "The rest of the states lies in shells that aren't named, such as most elements' outer s, or in no orbital, as between the atoms. At the Fermi level it is so large that the named shells are a poor description. Most metals' empty p shells aren't projected on, so their neighbours' counts and shares take in part of that weight."]}, "run_times": {"this_property": ["Our DFT code, r²SCAN single point with density of states (12 atoms, 486 k-points, 2,890-point k-mesh for the density of states): 30 s on 16 vCPUs (AMD EPYC)."]}}